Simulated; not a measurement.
{"formula": "BaAgInSn2", "space_group": "I-4m2", "property": "relaxed structure and formation energy", "method": {"name": "r²SCAN", "program": "dft", "known_error": "On alloys and other crystals with few anions or none in our tests, it missed measured formation enthalpies by 0.05 eV per atom and volumes by 1.5% on average. Its competing phases and elements may have used any of our builds. Put on one zero, their energies agreed within 0.13 meV per atom in nine of ten, but about one magnetic run in fifty ended in another state."}, "notes": ["A learned potential took the relaxation's first steps, and DFT finished it. No distortion of lower symmetry was looked for, except any that an order of spins or orbitals brings, so the crystal may be unstable against one.", "The values with spin–orbit coupling rest on a further run, with no atom moved. All the others leave it out.", "The hull is built from a list of measured and predicted phases of these elements, in the same method. Most of those were relaxed by a learned potential and then loosely by DFT, which in a few left the potential's cell as it was.", "In our tests the cohesive energies of 22 transition metals missed by 0.4 eV per atom on average, and a compound carries its elements' errors in proportion.", "The states at the Fermi level are averaged over about 0.1 eV.", "The formation energy is relative to bcc Ba, fcc Ag, tetragonal In and grey Sn.", "r²SCAN puts grey tin, the reference for Sn, about 0.1 eV per atom too far below white tin, the metal (against the real difference in Mehl et al., arXiv:2010.07168). So a metal's formation energy can be about 0.1 eV too high for each Sn atom, as our fit to measured intermetallics also finds, with a wide scatter. That changes its energy above the hull only where elemental Sn is a competing phase."], "values": {"formation_energy_eV_per_atom": -0.434, "energy_above_hull_meV_per_atom": 35, "cohesive_energy_eV_per_atom": 3.2, "band_gap_eV": 0.0, "states_at_fermi_level_per_eV_per_atom": 0.2, "unenhanced_sommerfeld_coefficient_mJ_per_K2_per_mol_of_atoms": 0.47, "density_g_per_cm3": 6.81, "volume_Å3_per_atom": 29.12, "magnetic_order": "none", "formation_energy_with_spin_orbit_eV_per_atom": -0.436, "band_gap_with_spin_orbit_eV": 0.0, "states_at_fermi_level_with_spin_orbit_per_eV_per_atom": 0.2, "dimensions_of_bonding": 3, "is_polar": false, "nearest_neighbours_Å": {"Sn–Sn": 2.85, "Ag–Sn": 2.91, "In–Sn": 2.91, "Ba–Sn": 3.79}, "neighbours": {"Ba": "8 Sn at 3.79 Å, 4 Ag at 3.85 Å and 4 In at 3.85 Å [2 more Sn at 4.46 Å]", "Ag": "4 Sn at 2.91 Å, 4 In at 3.52 Å and 4 Ba at 3.85 Å", "In": "4 Sn at 2.91 Å, 4 Ag at 3.52 Å and 4 Ba at 3.85 Å", "Sn": "1 Sn at 2.85 Å, 2 Ag at 2.91 Å, 2 In at 2.91 Å and 4 Ba at 3.79 Å [1 more Ba at 4.46 Å]"}, "lowest_mixture_of_other_formulas": [{"formula": "BaAgSn3", "space_group": "I4mm", "share_of_atoms": 0.5, "formation_energy_eV_per_atom": -0.442, "structure_is_by_analogy": true}, {"formula": "BaAgIn2Sn", "space_group": "I4mm", "share_of_atoms": 0.5, "formation_energy_eV_per_atom": -0.497, "structure_is_from": "OQMD"}], "energy_above_that_mixture_meV_per_atom": 35}, "structure": {"cell": {"a": 4.974, "c": 11.769}, "sites": [["Ba", "2a", 0, 0, 0], ["Ag", "2c", 0, 0.5, 0.25], ["In", "2d", 0, 0.5, 0.75], ["Sn", "4e", 0, 0, 0.379]], "relaxed_in": "r²SCAN", "before_relaxation": {"source": "a calculated one from the Alexandria database", "space_group": "I-4m2", "cell": {"a": 4.987, "c": 11.985}, "sites": [["Ba", "2a", 0, 0, 0], ["Ag", "2c", 0, 0.5, 0.25], ["In", "2d", 0, 0.5, 0.75], ["Sn", "4e", 0, 0, 0.3795]]}}, "notes_on_the_results": {"notes": ["Another structure of this formula, one from OQMD in space group I4mm, lies 29 meV per atom below the crystal. That structure has a formation energy of −0.463 eV per atom and 28.7 Å³ per atom, and is listed with 5 atoms in its primitive cell. On its own mesh of k-points, that structure's gap is zero in r²SCAN.", "No moments survive from a start with parallel spins.", "Its electrons could fill whole bands, but these overlap the next by at least 0.83 eV."]}, "run_times": {"relaxation_and_ground_state": ["The learned potential PET-MAD, first guess at the structure, which DFT may not use (5 atoms): 17 s on 4 vCPUs (AMD EPYC).", "r²SCAN single point, 4 runs (5 atoms): from 8 s (200 k-points, spin-polarised, light settings) to 20 s (75 k-points, spin-polarised) on 4 vCPUs, summing to 53 s.", "r²SCAN relaxation (5 atoms, 256 k-points, 5 steps): 21 s on 4 vCPUs (Intel Xeon).", "r²SCAN single point with band energies (5 atoms, 288 k-points, bands at 153 k-points): 58 s on 4 vCPUs (Intel Xeon).", "r²SCAN single point with density of states (5 atoms, 147 k-points, 1,176-point k-mesh for the density of states): 17 s on 4 vCPUs (Intel Xeon).", "r²SCAN+SOC single point with density of states (5 atoms, 147 k-points, 1,176-point k-mesh for the density of states): 13 s on 16 vCPUs (AMD EPYC).", "Together these used 15 vCPU-minutes."]}}